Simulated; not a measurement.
{"formula": "W3MoTe6Se2", "space_group": "P3m1", "property": "spin–orbit splittings at the band edges", "method": {"name": "r²SCAN with spin–orbit coupling", "program": "dft", "known_error": "In our tests on 11 semiconductors with no atom heavier than tellurium, r²SCAN's split-off energies were typically 5% under the measured ones (in Carrier and Wei, arXiv:cond-mat/0403409), while its gaps are usually too narrow, and its spin splittings have had only one test against measurement (Sakano et al., arXiv:1205.3005)."}, "notes": ["The bands, and so the gap, were made self-consistent with spin–orbit coupling, with no atom moved.", "The remaining notes are on the crystal's structure and ground state.", "The ground state's two gaps alone don't show whether spin–orbit coupling has inverted the bands.", "With spin–orbit coupling a gap in r²SCAN+rVV10 is usually too narrow, unless the bands are inverted, so it needn't be nearer the real one than the gap without."], "caution": "Some of these results are doubtful; see the notes after them.", "structure": {"cell": {"a": 3.474, "c": 27.931}, "sites": [["W", "1a", 0, 0, 0], ["W", "1a", 0, 0, 0.4999], ["W", "1b", "1/3", "2/3", 0.7432], ["Mo", "1b", "1/3", "2/3", 0.2566], ["Te", "1a", 0, 0, 0.1914], ["Te", "1a", 0, 0, 0.3217], ["Te", "1a", 0, 0, 0.6779], ["Te", "1a", 0, 0, 0.8086], ["Te", "1b", "1/3", "2/3", 0.0654], ["Te", "1b", "1/3", "2/3", 0.9346], ["Se", "1b", "1/3", "2/3", 0.4423], ["Se", "1b", "1/3", "2/3", 0.5575]], "relaxed_in": "r²SCAN+rVV10", "starting_structure": "a calculated one from the Alexandria database"}, "values": {"r²SCAN_gap_without_the_coupling_eV": 0.36, "r²SCAN_gap_with_the_coupling_eV": 0.15, "valence_top_at": "K", "conduction_bottom_at": "K", "valence_spin_splitting_meV": 6, "conduction_spin_splitting_meV": 17}, "ground_state": {"method": "r²SCAN+rVV10", "program": "dft", "energy_above_hull_meV_per_atom": 42, "magnetic_order": "none"}, "notes_on_the_results": {"notes": ["In so narrow a gap the coupling may have inverted the bands, which this calculation doesn't check.", "Without the coupling, the valence edge at K has three levels within 241 meV. With it, the second pair of levels there lies 285 meV lower than the first, and the third 515 meV lower. The closest fit to one threefold level has a split-off energy of 412 meV, with the reverse of the coupling's sign in p orbitals. That doesn't count as a value, since the coupling may have carried them past the other edge.", "Without the coupling, the conduction edge isn't a threefold level that lies clear of the other bands, so it gets no split-off energy.", "Spins at the valence edge: the band's two branches lie 6.0 meV apart. The edge is a valley away from the k-points at which time reversal makes them meet, so it has no linear coefficient.", "Spins at the conduction edge: the band's two branches lie 17 meV apart, with their spins along [0 0 1]. The edge is a valley away from the k-points at which time reversal makes them meet, so it has no linear coefficient.", "The remaining notes are on the crystal's structure and ground state.", "In r²SCAN+rVV10, a gap as narrow as this crystal's is often half the real one, or less."]}, "run_times": {"this_property": ["r²SCAN single point, 2 runs (12 atoms): 12 s (49 k-points) and 19 s (144 k-points) on 4 vCPUs (AMD EPYC).", "r²SCAN single point with band energies (12 atoms, 144 k-points, bands at 61 k-points): 18 s on 16 vCPUs (AMD EPYC).", "r²SCAN single point with band energies (12 atoms, 144 k-points, bands at 5 k-points): 24 s on 4 vCPUs (AMD EPYC).", "r²SCAN+SOC single point with band energies (12 atoms, 64 k-points, with a search for the band edges over many further k-points): 55 s on 16 vCPUs (AMD EPYC).", "Together these used 23 vCPU-minutes."]}}